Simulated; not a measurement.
{"formula": "NaLi2Bi3S6", "space_group": "C2/m", "property": "orbital make-up of the electronic states", "method": {"name": "r²SCAN, with Löwdin's projections of the states", "program": "our DFT code", "known_error": "In our tests on 61 crystals, our DFT code and VASP agreed within 0.05 eV on a centre and 1 point on a share nine times in ten, but another choice of orbitals often changes a share by 10 to 60% of itself, and typically moves a centre by 0.1 eV, or by 0.3 for an early metal's d and 0.7 for a metal's p."}, "notes": ["Our DFT code projects the states on free atoms' orbitals, made orthogonal by Löwdin's method, and our own script averages over energy, so counts and shares are approximate.", "A shell's centre is the mean energy of the middle 80% of its filled states, over all its element's atoms, and its marks are the means around their 10% and 90% points. Its count includes its share of the bonds, so a formally empty shell has one too.", "Energies are from the valence-band top, and states are counted down to −17 eV. A shell may have gaps between its marks, so its centre is a mean and needn't be a level. Weight in a distant band can pull a mark far out, and the centre too.", "The shares of the highest filled and the lowest empty state are means over any states that are degenerate with them. Those within 0.3 eV can differ, since a flatter band nearby can outweigh that state.", "The rest of the states lies in shells that aren't named, such as most elements' outer s, or in no orbital, as between the atoms. Most metals' empty p shells aren't projected on, so their neighbours' counts and shares take in part of that weight.", "These states are calculated without spin–orbit coupling, which would split Bi 6p.", "The remaining notes are on the crystal's structure and ground state.", "Without spin–orbit coupling, the gap in r²SCAN of a compound of Pb, Bi or Po can be far wider than the real one, as it is in PbTe and Bi₂Te₃.", "With spin–orbit coupling a gap in r²SCAN is usually too narrow, so it needn't be nearer the real one than the gap without."], "structure": {"cell": {"a": 17.255, "b": 4.001, "c": 7.978, "beta": 102.6}, "sites": [["Na", "2a", 0, 0, 0], ["Li", "4i", 0.3353, 0, 0.6761], ["Bi", "2c", 0, 0, 0.5], ["Bi", "4i", 0.3322, 0, 0.1693], ["S", "4i", 0.17, 0, 0.093], ["S", "4i", 0.1696, 0, 0.5855], ["S", "4i", 0.4945, 0, 0.7438]], "relaxed_in": "r²SCAN", "starting_structure": "a calculated one from the Alexandria database"}, "values": {"filled_shells": {"Bi 6s": {"electrons_per_atom": 2.0, "centre_eV": -9.76, "lower_mark_eV": -13.4, "upper_mark_eV": -2.4}, "Bi 6p": {"electrons_per_atom": 2.1, "centre_eV": null, "lower_mark_eV": null, "upper_mark_eV": -2.2}, "S 3p": {"electrons_per_atom": 4.9, "centre_eV": -2.08, "lower_mark_eV": -4.3, "upper_mark_eV": -0.6}}, "shares_within_0.3_eV_of_the_valence_band_top_percent": {"S 3p": 84, "Bi 6s": 13, "Bi 6p": 1, "the rest": 2}, "shares_within_0.3_eV_of_the_conduction_band_bottom_percent": {"Bi 6p": 65, "S 3p": 10, "the rest": 24}, "shares_of_the_highest_filled_state_percent": {"S 3p": 82, "Bi 6s": 15, "the rest": 3}, "shares_of_the_lowest_empty_state_percent": {"Bi 6p": 67, "S 3p": 1, "the rest": 32}}, "ground_state": {"method": "r²SCAN", "program": "our DFT code", "energy_above_hull_meV_per_atom": 6, "magnetic_order": "none"}, "notes_on_the_results": {"notes": ["Part of Bi 6p lies far down, among the s bands, which pull its lower mark down to −12.1 eV, and can pull its centre too, which comes out at −4.29 eV, so neither is given as a value."]}, "run_times": {"this_property": ["Our DFT code, r²SCAN single point with density of states (12 atoms, 196 k-points, 1,372-point k-mesh for the density of states): 23 s on 16 vCPUs (AMD EPYC)."]}}